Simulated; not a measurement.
{"formula": "AlTa3N4", "space_group": "Pm-3m", "property": "vacancy", "of": {"defect": "N vacancy", "charge": 0}, "method": {"name": "r²SCAN supercell, relaxed in a fixed cell", "program": "dft", "known_error": "In 25 pure metals the vacancy's energy was 0.3 eV from the measured one on average and up to 1.1 eV off; no alloy or metallic compound was checked, and of magnetic compounds only two oxides, whose O vacancies were 0.3 and 0.9 eV too high."}, "notes": ["An element's sites are numbered in the order in which the structure lists them.", "The values leave out spin–orbit coupling."], "structure": {"cell": {"a": 4.356}, "sites": [["Al", "1a", 0, 0, 0], ["Ta", "3c", 0, 0.5, 0.5], ["N", "1b", 0.5, 0.5, 0.5], ["N", "3d", 0.5, 0, 0]], "relaxed_in": "r²SCAN", "starting_structure": "an ordered model of a disordered alloy, made by putting other elements into a structure from the Materials Project or the Crystallography Open Database and relaxing it with the learned potential PET-OMat"}, "values": {"formation_energy_with_its_atom_put_in_its_element_eV": null, "element_as": null, "change_of_net_moment_muB": null}, "ground_state": {"method": "r²SCAN", "program": "dft", "energy_above_hull_meV_per_atom": 570, "magnetic_order": "none"}, "notes_on_the_results": {"notes": ["Its energy isn't settled. The crystal itself has a lower form, into which the defect lets it relax. With the atom put back, the supercell of 72 atoms relaxes to 147 meV per atom under the crystal, or 10.62 eV in all. There N has moved furthest, by 0.61 Å, and to within 0.1 Å the space group is P-1. The electrons or holes that it frees crowd the bands of so small a supercell, which can make its energy far too high. In a supercell of 72 atoms that repeats every 9.7 Å, the calculation gave −0.94 eV for the vacancy on N2, against N₂ molecules. The vacancy is set against the supercell relaxed without it, which lies 10.62 eV under the undistorted crystal. A lone vacancy's energy in this crystal may be very different, so nothing here counts as a value. A learned potential (PET-OMat) finds the crystal itself ready to distort, as DFT does, so DFT started from the undistorted crystal. Other minima weren't looked for, and one may be lower."]}, "run_times": {"this_property": ["The learned potential PET-OMat, relaxations of a supercell with a vacancy (71 atoms, 2 defect positions): 50 s on 16 vCPUs (Intel Xeon).", "r²SCAN relaxation in a fixed cell, 3 runs (3×3×3 k-mesh): from 34 s (71 atoms, 12 steps) to 87 s (71 atoms, 13 steps) on 16 vCPUs (AMD EPYC), summing to 3.1 min.", "r²SCAN single point, 7 runs: from 22 s (71 atoms, 3×3×3 k-mesh, spin-polarised) to 2.9 min (72 atoms, 6×6×6 k-mesh) on 16 vCPUs (AMD EPYC), summing to 8.4 min.", "r²SCAN single point (8 atoms, 243 k-points): 15 s on 4 vCPUs (AMD EPYC).", "Together these used 3.3 vCPU-hours.", "Its runs, timed or not, include those on the perfect crystal, but not any shared ones behind its element's energy."]}}